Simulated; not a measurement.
{"formula": "SrC2", "space_group": "C2/m", "property": "relaxed structure and formation energy", "method": {"name": "r²SCAN", "program": "dft", "known_error": "On alloys and other crystals with few anions or none in our tests, it missed measured formation enthalpies by 0.05 eV per atom and volumes by 1.5% on average. Its competing phases and elements may have used any of our builds. Put on one zero, their energies agreed within 0.13 meV per atom in nine of ten, but about one magnetic run in fifty ended in another state."}, "notes": ["A learned potential took the relaxation's first steps, and DFT finished it. No distortion of lower symmetry was looked for, except any that an order of spins or orbitals brings, so the crystal may be unstable against one.", "The hull is built from a list of measured and predicted phases of these elements, in the same method. Most of those were relaxed by a learned potential and then loosely by DFT, which in a few left the potential's cell as it was.", "A label such as C1 counts that element's sites, in the structure's order.", "The gap in r²SCAN is typically 20 to 30% too narrow, by our tests."], "caution": "Some of these results are doubtful; see the notes after them.", "structure": {"cell": {"a": 7.624, "b": 4.094, "c": 7.809, "beta": 107.7}, "sites": [["Sr", "4i", 0.2058, 0, 0.2474], ["C", "4i", 0.0757, 0, 0.5606], ["C", "4i", 0.4567, 0, 0.0564]], "relaxed_in": "r²SCAN", "before_relaxation": {"source": "a calculated one from the Alexandria database", "space_group": "C2/m", "cell": {"a": 7.616, "b": 4.111, "c": 7.883, "beta": 107.5}, "sites": [["Sr", "4i", 0.2068, 0, 0.2483], ["C", "4i", 0.0752, 0, 0.5618], ["C", "4i", 0.4587, 0, 0.0584]]}}, "values": {"formation_energy_eV_per_atom": -0.14, "energy_above_hull_meV_per_atom": 8, "cohesive_energy_eV_per_atom": 5.81, "band_gap_eV": 2.78, "gap_is_direct": false, "least_direct_gap_eV": 3.02, "density_g_per_cm3": 3.19, "volume_Å3_per_atom": 19.35, "magnetic_order": "none", "dimensions_of_bonding": 3, "is_polar": false, "nearest_neighbours_Å": {"C–C": 1.25, "Sr–C": 2.76}, "neighbours": {"Sr": "9 C at 2.76 to 3.09 Å", "C1": "1 C at 1.25 Å and 4 Sr (2 at 2.77, 1 at 2.91 and 1 at 2.97 Å)", "C2": "1 C at 1.25 Å and 5 Sr (1 at 2.76, 2 at 2.88 and 2 at 3.09 Å)"}, "lowest_mixture_of_other_formulas": [{"formula": "Sr2C3", "space_group": "C2/m", "share_of_atoms": 0.741, "formation_energy_eV_per_atom": -0.172, "structure_is_from": "our own calculations"}, {"formula": "SrC6", "space_group": "P6_3/mmc", "share_of_atoms": 0.259, "formation_energy_eV_per_atom": -0.081, "structure_is_from": "the Materials Project"}], "energy_above_that_mixture_meV_per_atom": 8}, "measured": ["Measured on SrC2 (I4/mmm): density 3.26 g/cm³ (X-ray density).", "Measured on SrC2 (I4/mmm): density 3.19 g/cm³ (pycnometry).", "Measured on SrC2 (tetragonal, I4/mmm): density 3.2 g/cm³.", "Measured on SrC2 (tetragonal, I4/mmm): formation enthalpy -75 kJ/mol (298.15 K).", "Measured on SrC2 (I4/mmm): formation enthalpy -18 kcal/mol (298 K).", "Measured on SrC2 (tetragonal, I4/mmm): formation enthalpy -84.5 kJ/mol (298 K).", "Measured on SrC2 (I4/mmm): volume 19.09 Å³/atom (diffraction)."], "notes_on_the_results": {"notes": ["Through its 9 C, Sr shares faces with 3 Sr, and edges with 11 Sr.", "The formation energy is relative to fcc Sr (ferromagnetic in r²SCAN, unlike the real metal; the moments lower that metal by about 8 meV per Sr atom) and graphite.", "Another structure of this formula, one from the Materials Project in space group C2/c, lies 1 meV per atom below the crystal, which counts as a tie, and has nearly the same volume.", "The relaxed crystal is itself among the listed phases, one built by analogy with a form of CaC₂.", "No moments survive from a start with parallel spins.", "The band gap is indirect, from a point near k = (0.77, 0, −0.31) to the zone-boundary point k = (0.5, 0.5, −0.5). The least direct gap lies at the zone-boundary point k = (0.5, 0.5, −0.5). Here k is in the reciprocal axes of the conventional cell."]}, "run_times": {"relaxation_and_ground_state": ["The learned potential PET-MAD, first guess at the structure, which DFT may not use (6 atoms): 17 s on 4 vCPUs (AMD EPYC).", "r²SCAN single point, 2 runs (6 atoms): 5 s (100 k-points, spin-polarised) and 7 s (324 k-points) on 4 vCPUs (AMD EPYC).", "r²SCAN relaxation (6 atoms, 100 k-points, 5 steps): 7 s on 4 vCPUs (AMD EPYC).", "r²SCAN single point with band energies, 3 runs (6 atoms, 100 k-points): from 4 s (bands at 11 k-points) to 7 s (bands at 163 k-points) on 4 vCPUs (AMD EPYC), summing to 16 s.", "Together these used 3.5 vCPU-minutes."]}}